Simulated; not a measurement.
{"material": "amorphous Lu₂O₃ on InGaSb₂", "family": "amorphous insulators on silicon, germanium and other cubic channels", "design": {"channel": "InGaSb2", "host": "Lu", "guest": null, "share": 0.5, "nitrogen": 0}, "what": "one periodic stack of amorphous Lu₂O₃ and InGaSb₂(001), with two interfaces", "formula": "Ga24In24Lu64O108Sb40", "method": "A stack is periodic, with two abrupt interfaces on InGaSb₂(001), and has no native oxide, interlayer, hydrogen or fixed charge. Both of the channel's faces end in Ga and In. The insulator has just enough extra anions to take the electrons of the faces' cut bonds. The channel is an unstrained, ordered cell of eight atoms, and not a random alloy. The insulator was melted and quenched between the faces by the learned potential PET-MAD, with every mass set to 25 u, under restraints that keep the channel whole, its back bonds free of anions, the anions apart and the film unpolarised. Then r²SCAN relaxed it for up to about eight steps at one k-point, with the channel's inner planes held, and lined up the two sides by the potentials at their atoms. The insulator's edges are medians over 6 cells of the glass alone, which PET-MAD quenched and r²SCAN relaxed. They are from PBE0 with 1/ε∞ of exact exchange, in one snapshot of PET-MAD's zero-point and 300 K vibrations. The channel's edges are HSE06's at r²SCAN's lattice, with the valence edge raised as spin–orbit coupling raises r²SCAN's. The code is our DFT code, but for the channel's lattice and spin–orbit shift and the glass's ε∞, which are VASP's.", "check_against_measurements": {"summary": "This method failed its check, against internal photoemission from one group on 12 channels and photoemission from seven groups on silicon. Between channels, a change in the insulator's conduction edge over the channel's valence edge was 0.68 eV off (root mean square), where 0.5 was allowed and predicting no change gives 0.70. A change of insulator was 0.69 eV off for electrons, against 0.64, and 0.87 for holes, against 0.92. Without silica, both were about twice as far off as predicting no change. Against internal photoemission, the conduction edges of insulators other than silica lay 0.5 eV too low on silicon, on average, and 0.5 eV too high on germanium. Barriers for holes were 0.7 eV too high on average, and Al₂O₃'s and HfO₂'s on silicon 0.9 to 2.3 eV too high. Nine of the alloy channels weren't compared, SiGe among them. The channel's gap, which the barrier for electrons subtracts, is unchecked, as are the density, the permittivity and the bonds.", "properties": {}}, "caveats": ["The potential feels no long-range field, and it sets where the ions near the interface end up, and so the interface's dipole. Melting eight pairs again in r²SCAN moved their mean barriers by up to 0.7 eV, and the standard errors leave that out.", "A stack has a gap if r²SCAN gives it over 0.3 eV at its one k-point. The others are averaged in, and the mean is unsound if they are the majority.", "By our own rule, a cell is partly crystallised if its cations' strongest Bragg peak is over half a perfect crystal's. Glassy ones have 0.15 to 0.4 of it, and some lie between.", "The hybrid's gaps of these glasses can miss those of real films by about 2 eV either way. Silica's is 9.9 eV against a measured 8.9 (Afanas'ev and Stesmans, 2000)."], "caution": "Some of these results are doubtful; see the notes after them.", "this_stack": {"electron_barrier_ev": 2.534, "hole_barrier_ev": 2.841, "r2scan_gap_at_one_k_point_ev": 0.91}, "mean_of_all_stacks": {"electron_barrier_ev": 2.675, "hole_barrier_ev": 2.699, "percent_with_a_gap": 90.0}, "partly_crystallised": false, "strongest_bragg_peak_of_the_cations": 0.248, "mean_atom_of_the_channel_faces": {"bonds_to_insulator_anions": 2.125, "bonds_to_insulator_cations": 0.0, "bonds_along_the_face": 0.0, "share_with_under_four_bonds": 0.062}, "largest_force_left_ev_angstrom": 0.121, "quench_ps": 13.8, "structure_from_learned_potential": {"lattice_angstrom": [[12.697, 0.0, 0.0], [0.0, 12.697, 0.0], [0.0, 0.0, 33.116]], "sites_fractional": [["Ga", 0.9668, 0.9917, 0.4716], ["In", 0.2974, 0.2782, 0.4757], ["Ga", 0.0206, 0.5237, 0.4946], ["In", 0.2195, 0.7306, 0.4859], ["Ga", 0.5285, 0.0204, 0.4763], ["In", 0.7042, 0.2252, 0.4758], ["Ga", 0.4798, 0.5, 0.5023], ["In", 0.7917, 0.766, 0.4822], ["Sb", 0.1171, 0.3785, 0.4413], ["Sb", 0.3963, 0.1262, 0.4279], ["Sb", 0.1124, 0.8737, 0.4339], ["Sb", 0.3834, 0.6224, 0.4422], ["Sb", 0.5994, 0.3836, 0.4334], ["Sb", 0.8693, 0.1343, 0.4286], ["Sb", 0.6234, 0.8639, 0.4358], ["Sb", 0.8962, 0.6172, 0.4339], ["Ga", 0.0017, 0.2537, 0.3853], ["In", 0.2496, 0.9987, 0.3848], ["Ga", 0.0008, 0.7478, 0.3837], ["In", 0.2512, 0.501, 0.3878], ["Ga", 0.5082, 0.2579, 0.3814], ["In", 0.7448, 0.9946, 0.3836], ["Ga", 0.4987, 0.7453, 0.3872], ["In", 0.7472, 0.4935, 0.3862], ["Sb", 0.1164, 0.125, 0.3355], ["Sb", 0.3836, 0.375, 0.3355], ["Sb", 0.1164, 0.625, 0.3355], ["Sb", 0.3836, 0.875, 0.3355], ["Sb", 0.6164, 0.125, 0.3355], ["Sb", 0.8836, 0.375, 0.3355], ["Sb", 0.6164, 0.625, 0.3355], ["Sb", 0.8836, 0.875, 0.3355], ["Ga", 0.0, 0.0, 0.2876], ["In", 0.25, 0.25, 0.2876], ["Ga", 0.0, 0.5, 0.2876], ["In", 0.25, 0.75, 0.2876], ["Ga", 0.5, 0.0, 0.2876], ["In", 0.75, 0.25, 0.2876], ["Ga", 0.5, 0.5, 0.2876], ["In", 0.75, 0.75, 0.2876], ["Sb", 0.1164, 0.375, 0.2396], ["Sb", 0.3836, 0.125, 0.2396], ["Sb", 0.1164, 0.875, 0.2396], ["Sb", 0.3836, 0.625, 0.2396], ["Sb", 0.6164, 0.375, 0.2396], ["Sb", 0.8836, 0.125, 0.2396], ["Sb", 0.6164, 0.875, 0.2396], ["Sb", 0.8836, 0.625, 0.2396], ["Ga", 0.0, 0.25, 0.1917], ["In", 0.25, 0.0, 0.1917], ["Ga", 0.0, 0.75, 0.1917], ["In", 0.25, 0.5, 0.1917], ["Ga", 0.5, 0.25, 0.1917], ["In", 0.75, 0.0, 0.1917], ["Ga", 0.5, 0.75, 0.1917], ["In", 0.75, 0.5, 0.1917], ["Sb", 0.1164, 0.125, 0.1438], ["Sb", 0.3836, 0.375, 0.1438], ["Sb", 0.1164, 0.625, 0.1438], ["Sb", 0.3836, 0.875, 0.1438], ["Sb", 0.6164, 0.125, 0.1438], ["Sb", 0.8836, 0.375, 0.1438], ["Sb", 0.6164, 0.625, 0.1438], ["Sb", 0.8836, 0.875, 0.1438], ["Ga", 0.0093, 0.99, 0.0965], ["In", 0.2557, 0.2453, 0.0954], ["Ga", 0.9935, 0.5018, 0.0977], ["In", 0.247, 0.7563, 0.0923], ["Ga", 0.4983, 0.9989, 0.0941], ["In", 0.7471, 0.2561, 0.0946], ["Ga", 0.4899, 0.5032, 0.0963], ["In", 0.7523, 0.7478, 0.0962], ["Sb", 0.1099, 0.3733, 0.0517], ["Sb", 0.3785, 0.1184, 0.0442], ["Sb", 0.1054, 0.8717, 0.0391], ["Sb", 0.4003, 0.6397, 0.0451], ["Sb", 0.6062, 0.3803, 0.0481], ["Sb", 0.9048, 0.1319, 0.0538], ["Sb", 0.6179, 0.867, 0.0482], ["Sb", 0.8786, 0.619, 0.0461], ["Ga", 0.0225, 0.2373, 0.0015], ["In", 0.2165, 0.0271, 0.9937], ["Ga", 0.0069, 0.709, 0.993], ["In", 0.215, 0.5455, 0.023], ["Ga", 0.5354, 0.2176, 0.0041], ["In", 0.7624, 0.01, 0.0142], ["Ga", 0.5442, 0.7854, 0.9785], ["In", 0.6991, 0.544, 0.0039], ["Lu", 0.5264, 0.3755, 0.8039], ["Lu", 0.7586, 0.384, 0.8312], ["O", 0.6732, 0.2685, 0.7917], ["Lu", 0.4157, 0.9417, 0.8153], ["Lu", 0.8039, 0.529, 0.7469], ["Lu", 0.0541, 0.4396, 0.6045], ["Lu", 0.2042, 0.2475, 0.6648], ["Lu", 0.9317, 0.1055, 0.9274], ["O", 0.6926, 0.804, 0.7952], ["Lu", 0.4477, 0.0575, 0.6487], ["Lu", 0.2426, 0.4365, 0.8486], ["Lu", 0.5121, 0.8294, 0.6212], ["Lu", 0.1773, 0.2638, 0.9191], ["O", 0.0846, 0.6212, 0.6041], ["O", 0.2676, 0.5757, 0.894], ["O", 0.8497, 0.472, 0.8789], ["Lu", 0.492, 0.3318, 0.9046], ["O", 0.5236, 0.3473, 0.5961], ["Lu", 0.7725, 0.4129, 0.6516], ["O", 0.2865, 0.6492, 0.6326], ["O", 0.3936, 0.8392, 0.7611], ["O", 0.6146, 0.0262, 0.8799], ["Lu", 0.6384, 0.6408, 0.8136], ["Lu", 0.9363, 0.0205, 0.8211], ["Lu", 0.9841, 0.4944, 0.8224], ["O", 0.5439, 0.1575, 0.6896], ["Lu", 0.6254, 0.0654, 0.9408], ["O", 0.5994, 0.4381, 0.8638], ["Lu", 0.7829, 0.4482, 0.5483], ["Lu", 0.9719, 0.7019, 0.5678], ["O", 0.6867, 0.6789, 0.8742], ["O", 0.3467, 0.1932, 0.6238], ["Lu", 0.027, 0.9478, 0.6443], ["O", 0.9307, 0.4728, 0.6504], ["O", 0.4455, 0.8842, 0.6803], ["Lu", 0.2908, 0.3597, 0.756], ["Lu", 0.7164, 0.0475, 0.6664], ["Lu", 0.8256, 0.3581, 0.9223], ["Lu", 0.368, 0.6625, 0.7533], ["O", 0.6674, 0.4872, 0.7851], ["O", 0.5526, 0.0019, 0.7745], ["O", 0.3268, 0.0632, 0.7066], ["O", 0.7346, 0.2234, 0.6529], ["O", 0.1417, 0.7921, 0.8965], ["O", 0.6178, 0.6599, 0.9702], ["O", 0.769, 0.0781, 0.5824], ["Lu", 0.9134, 0.1985, 0.6243], ["O", 0.595, 0.9728, 0.6313], ["Lu", 0.6947, 0.2667, 0.7234], ["Lu", 0.3731, 0.0918, 0.5614], ["Lu", 0.1451, 0.7101, 0.6594], ["Lu", 0.0526, 0.2452, 0.8318], ["O", 0.7092, 0.5129, 0.6012], ["O", 0.8483, 0.6918, 0.7346], ["Lu", 0.8683, 0.7578, 0.791], ["Lu", 0.9084, 0.9865, 0.5585], ["O", 0.8248, 0.3713, 0.7173], ["O", 0.8246, 0.3319, 0.596], ["O", 0.5025, 0.2383, 0.8473], ["Lu", 0.1866, 0.0936, 0.7561], ["Lu", 0.544, 0.8407, 0.7293], ["Lu", 0.6181, 0.9982, 0.5617], ["O", 0.1811, 0.9186, 0.7679], ["O", 0.3013, 0.8499, 0.8535], ["Lu", 0.6722, 0.2329, 0.5855], ["Lu", 0.9437, 0.1154, 0.719], ["O", 0.411, 0.3684, 0.5062], ["O", 0.772, 0.1138, 0.7303], ["O", 0.9557, 0.7149, 0.9397], ["O", 0.5723, 0.6679, 0.626], ["O", 0.0989, 0.3657, 0.8796], ["O", 0.478, 0.6446, 0.8024], ["O", 0.1367, 0.1734, 0.975], ["Lu", 0.3797, 0.6938, 0.8486], ["Lu", 0.0417, 0.8608, 0.7353], ["Lu", 0.4833, 0.317, 0.6598], ["O", 0.7634, 0.0191, 0.8245], ["Lu", 0.9891, 0.8517, 0.9003], ["O", 0.0637, 0.5926, 0.6938], ["Lu", 0.3362, 0.1827, 0.8451], ["O", 0.9709, 0.5045, 0.7566], ["Lu", 0.6788, 0.8748, 0.8568], ["Lu", 0.1119, 0.1542, 0.5551], ["Lu", 0.4531, 0.1234, 0.7447], ["O", 0.3904, 0.9435, 0.602], ["O", 0.878, 0.9, 0.5026], ["O", 0.0101, 0.8614, 0.5845], ["O", 0.2325, 0.4416, 0.5945], ["O", 0.5306, 0.2134, 0.9476], ["O", 0.6306, 0.8314, 0.5731], ["O", 0.7503, 0.5647, 0.6856], ["O", 0.4104, 0.764, 0.9574], ["Lu", 0.612, 0.5566, 0.9118], ["O", 0.0619, 0.2718, 0.5976], ["O", 0.179, 0.2447, 0.7283], ["Lu", 0.8521, 0.6436, 0.8813], ["O", 0.0387, 0.7377, 0.7815], ["O", 0.8548, 0.8172, 0.8612], ["Lu", 0.5366, 0.5186, 0.5902], ["O", 0.509, 0.8403, 0.8554], ["O", 0.0254, 0.1243, 0.7827], ["O", 0.7909, 0.0359, 0.9497], ["O", 0.1107, 0.625, 0.5171], ["O", 0.9018, 0.9238, 0.7656], ["O", 0.6059, 0.5241, 0.5299], ["O", 0.9475, 0.1391, 0.8669], ["Lu", 0.2907, 0.8923, 0.7093], ["O", 0.4465, 0.2841, 0.7582], ["O", 0.3334, 0.3385, 0.6868], ["O", 0.5197, 0.6768, 0.7206], ["O", 0.8585, 0.7076, 0.616], ["O", 1.0, 0.802, 0.6773], ["Lu", 0.5819, 0.5699, 0.6803], ["O", 0.9447, 0.2636, 0.9544], ["O", 0.7385, 0.2634, 0.8813], ["O", 0.2802, 0.5245, 0.7296], ["O", 0.2612, 0.7608, 0.5461], ["O", 0.7172, 0.304, 0.53], ["O", 0.8297, 0.6031, 0.8146], ["O", 0.3358, 0.0857, 0.7908], ["O", 0.2541, 0.6714, 0.8027], ["O", 0.886, 0.039, 0.6635], ["O", 0.5636, 0.9111, 0.9484], ["O", 0.2873, 0.9702, 0.9429], ["Lu", 0.2851, 0.4939, 0.664], ["O", 0.0077, 0.0733, 0.599], ["Lu", 0.1282, 0.6017, 0.754], ["O", 0.1405, 0.4782, 0.8011], ["O", 0.0423, 0.9861, 0.9299], ["O", 0.215, 0.7395, 0.719], ["Lu", 0.1973, 0.9787, 0.8894], ["O", 0.6432, 0.087, 0.5021], ["O", 0.5312, 0.13, 0.5875], ["O", 0.4521, 0.4887, 0.6498], ["O", 0.9863, 0.2393, 0.681], ["O", 0.3735, 0.4351, 0.8107], ["O", 0.1379, 0.4004, 0.6635], ["O", 0.1264, 0.6252, 0.9795], ["O", 0.9546, 0.4853, 0.5433], ["Lu", 0.2464, 0.6051, 0.5726], ["Lu", 0.1184, 0.6393, 0.9122], ["O", 0.6809, 0.9147, 0.7066], ["O", 0.1763, 0.1457, 0.8773], ["O", 0.2159, 0.0317, 0.5658], ["O", 0.4834, 0.4679, 0.9419], ["O", 0.323, 0.3135, 0.8952], ["Lu", 0.3581, 0.3526, 0.5682], ["O", 0.7317, 0.4684, 0.9501], ["O", 0.192, 0.8783, 0.649], ["Lu", 0.716, 0.6912, 0.5863], ["O", 0.9185, 0.3419, 0.8168], ["Lu", 0.903, 0.6527, 0.6742], ["O", 0.2198, 0.2755, 0.8118], ["Lu", 0.4237, 0.8985, 0.9113], ["Lu", 0.7287, 0.9731, 0.7625], ["Lu", 0.0012, 0.405, 0.7025], ["O", 0.3707, 0.0316, 0.8713], ["Lu", 0.3842, 0.5997, 0.9415], ["O", 0.0141, 0.6222, 0.8647], ["Lu", 0.1619, 0.8083, 0.8187], ["O", 0.005, 0.0708, 0.5171], ["O", 0.0589, 0.9288, 0.8465], ["Lu", 0.2394, 0.8841, 0.5872], ["O", 0.3969, 0.5301, 0.5539], ["O", 0.4767, 0.6416, 0.8947], ["Lu", 0.6589, 0.1522, 0.8419], ["O", 0.8179, 0.6788, 0.5356], ["O", 0.0775, 0.0143, 0.7063], ["O", 0.6371, 0.1147, 0.0056], ["O", 0.6148, 0.3926, 0.6888], ["O", 0.2732, 0.2245, 0.5377], ["O", 0.4649, 0.9913, 0.5246]]}, "structure_after_r2scan": {"lattice_angstrom": [[12.697, 0.0, 0.0], [0.0, 12.697, 0.0], [0.0, 0.0, 33.116]], "sites_fractional": [["Ga", 0.9619, 0.9994, 0.471], ["In", 0.292, 0.2833, 0.4747], ["Ga", 0.0139, 0.5276, 0.4933], ["In", 0.2139, 0.7341, 0.4853], ["Ga", 0.5265, 0.0208, 0.473], ["In", 0.7004, 0.2279, 0.4758], ["Ga", 0.4678, 0.5031, 0.503], ["In", 0.7865, 0.7727, 0.4816], ["Sb", 0.1128, 0.38, 0.44], ["Sb", 0.3937, 0.1318, 0.4272], ["Sb", 0.1089, 0.8788, 0.4342], ["Sb", 0.3787, 0.6265, 0.4421], ["Sb", 0.5954, 0.385, 0.4326], ["Sb", 0.8659, 0.1401, 0.4274], ["Sb", 0.6199, 0.8635, 0.4341], ["Sb", 0.8925, 0.6233, 0.4336], ["Ga", 0.0023, 0.2544, 0.3847], ["In", 0.2499, 0.9999, 0.3852], ["Ga", 0.0014, 0.7496, 0.3838], ["In", 0.2505, 0.5016, 0.3882], ["Ga", 0.5084, 0.258, 0.3805], ["In", 0.7446, 0.9949, 0.3836], ["Ga", 0.4958, 0.744, 0.3864], ["In", 0.7472, 0.4941, 0.3867], ["Sb", 0.1164, 0.125, 0.3355], ["Sb", 0.3836, 0.375, 0.3355], ["Sb", 0.1164, 0.625, 0.3355], ["Sb", 0.3836, 0.875, 0.3355], ["Sb", 0.6164, 0.125, 0.3355], ["Sb", 0.8836, 0.375, 0.3355], ["Sb", 0.6164, 0.625, 0.3355], ["Sb", 0.8836, 0.875, 0.3355], ["Ga", 0.0, 0.0, 0.2876], ["In", 0.25, 0.25, 0.2876], ["Ga", 0.0, 0.5, 0.2876], ["In", 0.25, 0.75, 0.2876], ["Ga", 0.5, 0.0, 0.2876], ["In", 0.75, 0.25, 0.2876], ["Ga", 0.5, 0.5, 0.2876], ["In", 0.75, 0.75, 0.2876], ["Sb", 0.1164, 0.375, 0.2396], ["Sb", 0.3836, 0.125, 0.2396], ["Sb", 0.1164, 0.875, 0.2396], ["Sb", 0.3836, 0.625, 0.2396], ["Sb", 0.6164, 0.375, 0.2396], ["Sb", 0.8836, 0.125, 0.2396], ["Sb", 0.6164, 0.875, 0.2396], ["Sb", 0.8836, 0.625, 0.2396], ["Ga", 0.0, 0.25, 0.1917], ["In", 0.25, 0.0, 0.1917], ["Ga", 0.0, 0.75, 0.1917], ["In", 0.25, 0.5, 0.1917], ["Ga", 0.5, 0.25, 0.1917], ["In", 0.75, 0.0, 0.1917], ["Ga", 0.5, 0.75, 0.1917], ["In", 0.75, 0.5, 0.1917], ["Sb", 0.1164, 0.125, 0.1438], ["Sb", 0.3836, 0.375, 0.1438], ["Sb", 0.1164, 0.625, 0.1438], ["Sb", 0.3836, 0.875, 0.1438], ["Sb", 0.6164, 0.125, 0.1438], ["Sb", 0.8836, 0.375, 0.1438], ["Sb", 0.6164, 0.625, 0.1438], ["Sb", 0.8836, 0.875, 0.1438], ["Ga", 0.0041, 0.9961, 0.0958], ["In", 0.2621, 0.2399, 0.0948], ["Ga", 0.9933, 0.503, 0.0968], ["In", 0.2468, 0.757, 0.0925], ["Ga", 0.499, 0.9974, 0.0919], ["In", 0.7456, 0.2575, 0.0943], ["Ga", 0.489, 0.5056, 0.0962], ["In", 0.7508, 0.7507, 0.094], ["Sb", 0.1227, 0.3816, 0.0519], ["Sb", 0.3733, 0.1076, 0.0404], ["Sb", 0.1037, 0.8732, 0.0401], ["Sb", 0.4075, 0.6511, 0.0446], ["Sb", 0.5931, 0.3716, 0.0489], ["Sb", 0.9021, 0.1368, 0.051], ["Sb", 0.621, 0.8695, 0.0416], ["Sb", 0.8736, 0.6145, 0.0443], ["Ga", 0.0264, 0.2538, 0.0028], ["In", 0.2017, 0.0187, 0.9854], ["Ga", 0.0046, 0.7148, 0.9945], ["In", 0.2245, 0.5553, 0.0208], ["Ga", 0.5278, 0.2083, 0.0003], ["In", 0.7623, 0.0149, 0.0063], ["Ga", 0.5813, 0.7864, 0.966], ["In", 0.6936, 0.5263, 0.0047], ["Lu", 0.5106, 0.3874, 0.8016], ["Lu", 0.739, 0.3969, 0.8324], ["O", 0.6605, 0.2853, 0.7913], ["Lu", 0.4137, 0.9585, 0.8129], ["Lu", 0.7912, 0.5431, 0.7487], ["Lu", 0.0396, 0.4468, 0.6046], ["Lu", 0.1856, 0.2592, 0.6597], ["Lu", 0.9695, 0.1191, 0.9326], ["O", 0.6849, 0.8121, 0.8002], ["Lu", 0.4286, 0.0669, 0.6456], ["Lu", 0.2349, 0.4697, 0.85], ["Lu", 0.4926, 0.8385, 0.6146], ["Lu", 0.1769, 0.2829, 0.9197], ["O", 0.0723, 0.6269, 0.6031], ["O", 0.2778, 0.5993, 0.8952], ["O", 0.8008, 0.4963, 0.8845], ["Lu", 0.4842, 0.3411, 0.9026], ["O", 0.5157, 0.3528, 0.5976], ["Lu", 0.7615, 0.4228, 0.6516], ["O", 0.2725, 0.6561, 0.6314], ["O", 0.3915, 0.8615, 0.7569], ["O", 0.5931, 0.0473, 0.8847], ["Lu", 0.6116, 0.6604, 0.8228], ["Lu", 0.9233, 0.0274, 0.8246], ["Lu", 0.9809, 0.4969, 0.8219], ["O", 0.5336, 0.1629, 0.686], ["Lu", 0.6705, 0.1334, 0.9288], ["O", 0.5892, 0.4346, 0.862], ["Lu", 0.7726, 0.4534, 0.5481], ["Lu", 0.9633, 0.7118, 0.5678], ["O", 0.6955, 0.6969, 0.879], ["O", 0.3312, 0.2037, 0.6178], ["Lu", 0.0111, 0.9582, 0.6459], ["O", 0.9181, 0.4851, 0.6513], ["O", 0.4247, 0.8863, 0.6739], ["Lu", 0.2669, 0.3677, 0.7547], ["Lu", 0.6944, 0.059, 0.668], ["Lu", 0.8316, 0.3595, 0.919], ["Lu", 0.3488, 0.6761, 0.7534], ["O", 0.6571, 0.5118, 0.7895], ["O", 0.5532, 0.0514, 0.7844], ["O", 0.3218, 0.0757, 0.7014], ["O", 0.722, 0.2338, 0.6515], ["O", 0.1383, 0.7982, 0.8899], ["O", 0.6256, 0.6463, 0.9666], ["O", 0.7614, 0.0871, 0.5798], ["Lu", 0.8967, 0.2033, 0.6238], ["O", 0.5795, 0.9795, 0.629], ["Lu", 0.6848, 0.2783, 0.7243], ["Lu", 0.3636, 0.0901, 0.5555], ["Lu", 0.1356, 0.722, 0.6595], ["Lu", 0.044, 0.2489, 0.8351], ["O", 0.6981, 0.5229, 0.6007], ["O", 0.84, 0.7021, 0.7352], ["Lu", 0.8553, 0.767, 0.7924], ["Lu", 0.9008, 0.9944, 0.5577], ["O", 0.8105, 0.3843, 0.7188], ["O", 0.8184, 0.3432, 0.5957], ["O", 0.486, 0.2515, 0.8427], ["Lu", 0.1685, 0.115, 0.7589], ["Lu", 0.524, 0.8377, 0.7199], ["Lu", 0.6139, 0.0062, 0.5596], ["O", 0.1669, 0.9337, 0.765], ["O", 0.2941, 0.8716, 0.8456], ["Lu", 0.6555, 0.2425, 0.5861], ["Lu", 0.9254, 0.1252, 0.7196], ["O", 0.4024, 0.3711, 0.5067], ["O", 0.7551, 0.1223, 0.7316], ["O", 0.9623, 0.7294, 0.9396], ["O", 0.5582, 0.678, 0.6243], ["O", 0.1025, 0.3766, 0.8765], ["O", 0.4589, 0.6669, 0.8015], ["O", 0.1269, 0.1757, 0.9724], ["Lu", 0.3723, 0.7177, 0.8511], ["Lu", 0.0244, 0.8738, 0.7359], ["Lu", 0.4711, 0.3273, 0.6619], ["O", 0.7507, 0.0264, 0.829], ["Lu", 0.9952, 0.8698, 0.9024], ["O", 0.0529, 0.6062, 0.6939], ["Lu", 0.3224, 0.1996, 0.8416], ["O", 0.9601, 0.5089, 0.7565], ["Lu", 0.6811, 0.882, 0.8671], ["Lu", 0.1025, 0.1619, 0.5547], ["Lu", 0.4429, 0.1387, 0.7424], ["O", 0.3699, 0.9543, 0.5977], ["O", 0.8757, 0.905, 0.5014], ["O", 0.0125, 0.8693, 0.5827], ["O", 0.2192, 0.4451, 0.5926], ["O", 0.5219, 0.2228, 0.9446], ["O", 0.6211, 0.8388, 0.5701], ["O", 0.7376, 0.5766, 0.686], ["O", 0.445, 0.7836, 0.9451], ["Lu", 0.6371, 0.5461, 0.9102], ["O", 0.0578, 0.2765, 0.6008], ["O", 0.1562, 0.2543, 0.723], ["Lu", 0.8592, 0.6577, 0.8816], ["O", 0.0287, 0.7485, 0.7816], ["O", 0.8645, 0.8314, 0.8612], ["Lu", 0.5249, 0.5243, 0.5898], ["O", 0.506, 0.8565, 0.8558], ["O", 0.0018, 0.1353, 0.7836], ["O", 0.8207, 0.0551, 0.9464], ["O", 0.1072, 0.6258, 0.5151], ["O", 0.8866, 0.934, 0.7676], ["O", 0.5959, 0.5252, 0.5289], ["O", 0.9495, 0.1432, 0.8717], ["Lu", 0.2742, 0.9104, 0.7078], ["O", 0.4359, 0.3006, 0.7518], ["O", 0.3156, 0.3468, 0.6836], ["O", 0.4963, 0.6762, 0.7185], ["O", 0.8503, 0.7198, 0.6155], ["O", 0.9867, 0.8119, 0.6773], ["Lu", 0.5691, 0.5772, 0.6789], ["O", 0.9599, 0.2864, 0.9531], ["O", 0.7217, 0.2577, 0.8871], ["O", 0.2671, 0.5344, 0.7297], ["O", 0.2501, 0.7672, 0.5456], ["O", 0.7065, 0.308, 0.5299], ["O", 0.8424, 0.6108, 0.8167], ["O", 0.3283, 0.095, 0.7873], ["O", 0.2422, 0.6781, 0.8062], ["O", 0.8663, 0.0485, 0.663], ["O", 0.6278, 0.8927, 0.9327], ["O", 0.3054, 0.979, 0.9402], ["Lu", 0.2725, 0.5043, 0.6643], ["O", 0.9992, 0.0796, 0.5987], ["Lu", 0.1132, 0.611, 0.7538], ["O", 0.1365, 0.4752, 0.7972], ["O", 0.0744, 0.9885, 0.9354], ["O", 0.2078, 0.7498, 0.719], ["Lu", 0.2131, 0.9887, 0.8869], ["O", 0.6423, 0.0854, 0.4977], ["O", 0.52, 0.1359, 0.5821], ["O", 0.4396, 0.4964, 0.6488], ["O", 0.9608, 0.2503, 0.6805], ["O", 0.3514, 0.4231, 0.8107], ["O", 0.1226, 0.4146, 0.6626], ["O", 0.1245, 0.6325, 0.9806], ["O", 0.9453, 0.4877, 0.5407], ["Lu", 0.2349, 0.6089, 0.5718], ["Lu", 0.123, 0.6519, 0.9147], ["O", 0.6558, 0.9318, 0.7099], ["O", 0.1748, 0.1601, 0.8798], ["O", 0.2032, 0.0336, 0.5557], ["O", 0.4946, 0.4751, 0.9398], ["O", 0.3158, 0.3362, 0.8925], ["Lu", 0.345, 0.35, 0.5701], ["O", 0.7265, 0.4363, 0.9546], ["O", 0.1776, 0.8921, 0.6486], ["Lu", 0.7068, 0.7001, 0.5866], ["O", 0.9052, 0.3526, 0.83], ["Lu", 0.8924, 0.6609, 0.6743], ["O", 0.1945, 0.2517, 0.8024], ["Lu", 0.4617, 0.9436, 0.9108], ["Lu", 0.7134, 0.9781, 0.7664], ["Lu", 0.9883, 0.4109, 0.7028], ["O", 0.3705, 0.0513, 0.8673], ["Lu", 0.4147, 0.6166, 0.936], ["O", 0.0197, 0.5965, 0.8719], ["Lu", 0.1512, 0.8239, 0.8174], ["O", 0.9923, 0.0834, 0.5161], ["O", 0.0593, 0.9497, 0.8478], ["Lu", 0.2116, 0.8928, 0.5842], ["O", 0.3866, 0.5368, 0.5529], ["O", 0.4973, 0.6327, 0.8822], ["Lu", 0.6245, 0.1496, 0.8329], ["O", 0.8092, 0.6873, 0.5351], ["O", 0.0583, 0.0259, 0.7052], ["O", 0.6486, 0.129, 0.9943], ["O", 0.6037, 0.4029, 0.6893], ["O", 0.2612, 0.23, 0.5349], ["O", 0.4624, 0.9915, 0.5208]]}, "definitions": "The barrier for holes is the channel's valence edge less the insulator's, and that for electrons is the insulator's conduction edge less the channel's. By our own rule, the glass's valence edge passes over one filled level for every 20 anions, which in oxides usually puts it 0.2 to 0.7 eV under the highest, and with nitrogen can put it further. Its conduction edge passes over up to as many empty levels that are spread over fewer than ten atoms.", "notes_on_the_results": {"caveats": ["The channel has next to no gap in this calculation, and any that the real one has would lower the barrier for electrons."]}, "run_times": ["r²SCAN and HSE06 on the channel's crystal in our DFT code (8 atoms): 296 s on 16 vCPUs (Intel Xeon).", "melt, quench and vibrations of the glass with PET-MAD, 6 runs (100 atoms): 776 to 1,995 s each on 4 vCPUs (AMD EPYC, Intel Xeon).", "r²SCAN relaxation of the glass in our DFT code, 6 runs (100 atoms): 135 to 831 s each on 16 vCPUs (AMD EPYC).", "levels of the glass in our DFT code, once with HSE06 and twice with dielectric-dependent PBE0, 6 runs (100 atoms): 531 to 915 s each on 16 vCPUs (AMD EPYC, Intel Xeon).", "melt and quench of the insulator on the channel with PET-MAD, 10 runs (260 atoms): 646 to 1,400 s each on 16 vCPUs (AMD EPYC, Intel Xeon).", "r²SCAN relaxation of the stack in our DFT code, 10 runs (260 atoms): 502 to 1,540 s each on 16 vCPUs (AMD EPYC, Intel Xeon)."]}